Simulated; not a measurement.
{"formula": "RbCu2SnCl8", "space_group": "P-1", "property": "magnetic ground state among collinear orders", "method": {"name": "r²SCAN+U+rVV10 (U = 3 eV on Cu)", "program": "dft", "known_error": "It can choose the wrong order, or give one to a crystal that really has none, and on three antiferromagnets of divalent Cu in our tests, r²SCAN with a U made the strongest coupling 1.3 to 1.9 times the measured one. Its competing phases and elements may have used any of our builds. Put on one zero, their energies agreed within 0.13 meV per atom in nine of ten, but about one magnetic run in fifty ended in another state."}, "notes": ["The moments are spins alone, and a site's is that within a sphere whose radius is about 0.4 of its atom's shortest bond.", "A label such as Cl4 counts that element's sites, in the structure's order.", "The values with spin–orbit coupling rest on a further run, with no atom moved and the spins started along c. All the others leave it out.", "In our tests on five chlorides and bromides, the gap in r²SCAN with a U was up to 1.5 eV too narrow."], "caution": "Some of these results are doubtful; see the notes after them.", "structure": {"cell": {"a": 6.094, "b": 6.559, "c": 8.253, "alpha": 75.11, "beta": 80.37, "gamma": 86.52}, "sites": [["Rb", "1a", 0, 0, 0], ["Cu", "2i", 0.4822, 0.5201, 0.8163], ["Sn", "1g", 0, 0.5, 0.5], ["Cl", "2i", 0.089, 0.5221, 0.7806], ["Cl", "2i", 0.1737, 0.8301, 0.3655], ["Cl", "2i", 0.355, 0.3055, 0.4459], ["Cl", "2i", 0.4837, 0.2372, 0.0328]], "relaxed_in": "r²SCAN+U+rVV10 (U = 3 eV on Cu)", "starting_structure": "a calculated one from the Alexandria database"}, "values": {"magnetic_order": "antiferromagnetic", "kind_of_order_is_decided_in_this_method": true, "net_moment_μB_per_formula_unit": 0.0, "site_moments_μB": {"Cu": [0.32, -0.32], "Cl4": [0.09, -0.09]}, "with_spin_orbit": {"sizes_of_spin_moments_μB": {"Cu": 0.32}}, "without_it_on_the_same_k_points": {"sizes_of_spin_moments_μB": {"Cu": 0.32}}, "list_of_orders": [{"order": "the ground state's order (spins opposed in none of the Cu–Cu pairs at 3.02 Å, none at 5.26 Å, none at 6.09 Å and all at 6.56 Å)", "energy_meV_per_magnetic_atom": -8.1}, {"order": "spins opposed in none of the Cu–Cu pairs at 3.02 Å, all at 5.26 Å, all at 6.09 Å and all at 6.56 Å", "energy_meV_per_magnetic_atom": -8.0}, {"order": "spins opposed in none of the Cu–Cu pairs at 3.02 Å, none at 5.26 Å, all at 6.09 Å and all at 6.56 Å", "energy_meV_per_magnetic_atom": -8.0}, {"order": "spins opposed in none of the Cu–Cu pairs at 3.02 Å, all at 5.26 Å, none at 6.09 Å and all at 6.56 Å", "energy_meV_per_magnetic_atom": -7.9}, {"order": "parallel spins", "energy_meV_per_magnetic_atom": 0}, {"order": "spins opposed in all of the Cu–Cu pairs at 3.02 Å, none at 5.26 Å, none at 6.09 Å and all at 6.56 Å", "energy_meV_per_magnetic_atom": 62}]}, "ground_state": {"method": "r²SCAN+U+rVV10", "program": "dft", "energy_above_hull_meV_per_atom": 47}, "notes_on_the_results": {"notes": ["By their coarse meshes of k-points, the list's energies can be several meV off.", "Spins are parallel out to 6.13 Å, and opposed in all of the Cu–Cu pairs at 6.56 Å and in all at 6.72 Å. The spins form alternating (010) layers, 6.3 Å apart.", "This is the lowest state found from 22 collinear starts. The list's distances and energies, per Cu, are from rougher runs with fewer k-points, on the structure relaxed from parallel spins. With the full k-points, and relaxed only where that promised a gain, this state lies 8.1 meV per Cu below parallel spins. Relaxing this order promised next to no gain, so its structure is the one to which the parallel start relaxed. The list leaves out further states, from 0.0 up. In the list, the state at +62 is a metal.", "The electrons with a U may settle in several states, and this is the lowest that a search found in this cell."]}}